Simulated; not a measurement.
{"formula": "HfTi2NiCu2Al3", "space_group": "Amm2", "property": "Bader charges", "method": {"name": "r²SCAN, with Bader's analysis of the density", "program": "our DFT code", "known_error": "In our tests on over 100 crystals, our DFT code's and VASP's mean charges of an element differed by 0.01 e in the median, and by about 0.3 e at most, in perchlorates, where our DFT code's match a calculation with all the electrons."}, "notes": ["A Bader charge is not an oxidation state: in a salt it's usually smaller, and in an alloy it also counts how the atoms share the space.", "Our own script averages the atoms' charges, and gives any maximum of the density on a bond between two like atoms of a non-metal or metalloid to those atoms.", "Electrons between the atoms, as in an electride, count as an atom's unless the density has a maximum there.", "The values leave out spin–orbit coupling."], "structure": {"cell": {"a": 3.854, "b": 10.999, "c": 6.324}, "sites": [["Hf", "2a", 0, 0, 0], ["Ti", "4d", 0, 0.2058, 0.3816], ["Ni", "2a", 0, 0, 0.5782], ["Cu", "4e", 0.5, 0.1692, 0.0871], ["Al", "2b", 0.5, 0, 0.3417], ["Al", "4e", 0.5, 0.1243, 0.7072]], "relaxed_in": "r²SCAN", "starting_structure": "a calculated one from the Open Quantum Materials Database"}, "values": {"mean_charges_e": {"Hf": 1.48, "Ti": 1.36, "Ni": -3.24, "Cu": -2.38, "Al": 1.27}, "mean_basin_volumes_Å3": {"Hf": 14.5, "Ti": 11.2, "Ni": 24.7, "Cu": 22.4, "Al": 9.2}}, "ground_state": {"method": "r²SCAN", "program": "our DFT code", "energy_above_hull_meV_per_atom": 34, "magnetic_order": "none"}, "run_times": {"this_property": ["Our DFT code, r²SCAN single point with Bader charges (9 atoms, 704 k-points): 61 s on 4 vCPUs (AMD EPYC)."]}}